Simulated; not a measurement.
{"film": "amorphous Ga–Zn oxide (Ga:Zn = 5:1)", "defect": "one added H", "method": "Plane-wave PAW DFT in VASP 6.6.1, with the potentials In_d, Ga_d_GW, Zn, O and H, at 450 eV, in a periodic amorphous cell of about 72 metal atoms, made self-consistent at the one k-point (¼, ¼, ¼). Each run begins with a rough one in PBEsol, which in a charged cell gives a BRMIX warning, as it starts from neutral atoms. Every run is a single point at a structure that r²SCAN relaxed in our DFT code, in a cell that a learned potential had quenched. A defect's structure is a minimum from a search about one site. It needn't be the lowest there, nor its charge the stable one. The cell has one defect for about 100 O, and a uniform background cancels any charge. Its O are matched to the perfect film's by the least movement, which also names any vacant site, and a distance from the defect is from the nearest of that site and its H. r²SCAN and LAK are meta-GGAs, and HSE06 is a screened hybrid. A quadrupole coupling, as NMR sees it, is C_Q = eQV_zz/h, where V_zz is the largest principal value in size of the electric field gradient at the nucleus, with the atoms at rest and no spin. η is that tensor's asymmetry, from 0 to 1, and near 1 the sign of C_Q means little. Q is 2.85783 for ²H, −25.58 for ¹⁷O, 772 for ¹¹⁵In, 107 for ⁷¹Ga and 122 for ⁶⁷Zn, in mb (Pyykkö, Mol. Phys. 116, 1328, 2018), the last good to 8%. The cores are frozen, so their polarisation is left out. The atoms described are any H, any hydroxyl's O, the nearest metal to any H on metal and, where electrons are trapped, the nearby metal or pair of metals whose spheres gain most s electrons in r²SCAN. Beside an H, those must also match the metals that hold the electrons in our DFT code. If that leaves no O or no metal, the most changed one is added, which is that within 4 Å whose 1s level the defect moves most, up or down. In, Ga and Zn count as bonded to O within 2.65, 2.35 and 2.5 Å, and to H within 2.45, 2.2 and 2.25, and H to O within 1.3.", "film's_making": "The film is modelled by 8 cubic, periodic and stoichiometric cells of 174 atoms, with no surface and no hydrogen of their own. A learned potential cooled each from a melt, at 10 K/ps from 1,900 to 700 K, at no pressure. r²SCAN relaxed the cells to zero pressure, though a cube keeps a shear stress of about 1 GPa, and aged them: it put a vacancy (neutral, and +2) or a proton at each O, or a hydride beside each metal atom, relaxed, undid that and relaxed again, and kept any form that was over 0.04 eV lower with no O–O or metal–metal bond. A wider search can still find lower ones. A sputtered or ALD film isn't made so, and its structure may differ.", "known_errors": "Against PySCF's r²SCAN with all electrons in 11 small molecules, the gradients at In, Ga and Zn were on average 10 to 12% too small with the usual potentials, and 2 to 4% with semicore ones, which free the next s and p shells. With either they were about 4% too small at O, and 3% too large at H. In four cells of amorphous InGaZnO₄, semicore potentials raised In's by 10%, Ga's by 9% and Zn's by 4%. No value here is corrected for that. In five defects' cells with the usual potentials, a cutoff of 600 eV or four k-points moved an element's in r²SCAN by under 1% on average. No larger cell was tried, and no second code has repeated a film.", "lab_check": "Against seven measured couplings of Zn, Ga and O in crystalline oxides and hydroxides, r²SCAN's median miss was 20%, which misses our bar of 15%, LAK's 20% and HSE06's 18%. r²SCAN's were 20 to 26% too small at three Ga, 43% at the one Zn, and up to 17% too large at three O. With semicore potentials, which we tried afterwards, its median miss was 18%. We found none at In or H, or in a film.", "series": "Quadrupole couplings: added H atoms in amorphous Ga–Zn oxide (Ga:Zn = 5:1)", "cell": {"name": "cell 1, site 151", "atoms_with_no_defect": "Ga60 Zn12 O102", "side_Å": 12.77, "film's_density_g/cm³": 5.2}, "charge": "−1", "hydrogen_is": "a hydroxyl", "atoms_within_4_Å_of_the_defect_or_described_below,_by_their_numbers_in_this_cell,_xyz_in_Å": "H 174: 0.00 0.00 0.00; O 92: 0.43 0.57 0.66; O 106: -1.05 -0.76 -1.77; Ga 24: 0.88 2.14 -0.23; O 110: 0.00 1.88 -1.82; Zn 69: 2.27 -0.06 1.59; O 88: 0.09 -2.85 0.11; O 87: -1.35 -1.28 2.18; Ga 41: -2.66 -0.59 1.19; Ga 48: 0.22 -2.27 2.07; Ga 25: -0.56 -2.57 -1.65; Ga 9: -0.44 0.54 -3.10; O 107: -2.72 1.29 1.09; Ga 39: 3.27 -0.28 -0.64; O 151: 2.05 -2.18 1.52; O 146: 1.36 -2.41 -2.03; Ga 29: 2.02 -2.80 -0.27; O 98: 0.18 3.35 1.06; O 160: -3.21 -1.44 -0.32; Ga 12: -2.93 -0.46 -1.92; O 173: 2.04 1.80 2.42; O 153: -1.02 1.59 3.23; O 155: 0.70 -1.05 3.57; Ga 36: 0.44 2.60 2.76; O 84: 2.58 2.81 -0.60; O 144: 2.98 0.07 -2.56", "about_this_form": ["Its H is bonded as at charge +1, and metals nearby trap the two further electrons. Except in Ga-rich films with no In, such forms nearly always lie over their site's form at +1 in HSE06, even with the Fermi level at the conduction edge."], "nuclei": [{"nucleus": "²H of atom 174", "is": "a hydroxyl's H", "neighbours_(and_how_many_O_each_metal_has)": "nearest O at 0.972 and 2.19 Å; its O has Ga at 1.86 Å (4 O), Zn at 2.15 Å (4 O)", "C_Q_MHz": {"r²SCAN": 0.279, "LAK": 0.28, "HSE06": 0.281}, "η": {"r²SCAN": 0.06, "LAK": 0.06, "HSE06": 0.06}}, {"nucleus": "¹⁷O of atom 92", "is": "a hydroxyl's O", "neighbours_(and_how_many_O_each_metal_has)": "Ga at 1.86 Å (4 O), Zn at 2.15 Å (4 O); H at 0.972 Å", "from_the_defect_Å": 0.97, "in_the_perfect_film": "Ga at 1.85 Å (4 O), Ga at 1.87 Å (4 O), Zn at 2.00 Å (5 O)", "moved_from_there_Å": 1.42, "in_the_perfect_film_in_r²SCAN": {"C_Q_MHz": 5.28, "η": 0.77}, "C_Q_MHz": {"r²SCAN": -6.97, "LAK": -7.13, "HSE06": -7.05}, "η": {"r²SCAN": 0.96, "LAK": 0.9, "HSE06": 0.98}}, {"nucleus": "⁷¹Ga of atom 39", "is": "a metal with a share of the trapped electrons", "neighbours": "O at 1.86, 1.90 and 1.97 Å; nearest metal Zn at 2.46 Å", "from_the_defect_Å": 3.35, "in_the_perfect_film": "O at 1.82, 1.84, 1.85 and 1.86 Å; nearest metal Ga at 2.90 Å", "moved_from_there_Å": 0.26, "s_electrons_gained_in_r²SCAN": 0.18, "in_the_perfect_film_in_r²SCAN": {"C_Q_MHz": 7.5, "η": 0.55}, "C_Q_MHz": {"r²SCAN": -27.1, "LAK": -28.6, "HSE06": -28.4}, "η": {"r²SCAN": 0.77, "LAK": 0.73, "HSE06": 0.75}}], "other_atoms_within_4_Å": {"columns": "the atom (and its neighbours), its distance from the defect in Å, C_Q in MHz in the perfect film in r²SCAN, the same here in r²SCAN, LAK and HSE06, and η here in r²SCAN", "rows": ["O 106 (Ga3) 2.19 4.84 3.94 3.69 4.11 0.59", "Ga 24 (4 O) 2.33 13.4 16.9 17.0 17.5 0.60", "O 110 (Ga3) 2.62 5.25 5.10 4.69 5.35 0.79", "Zn 69 (4 O, was 5 O) 2.77 27.8 18.7 19.2 18.7 0.37", "O 88 (Ga4) 2.86 1.60 -1.36 -1.24 -1.46 0.85", "O 87 (Ga3) 2.86 -5.42 -5.19 -4.87 -5.40 0.73", "Ga 41 (4 O) 2.97 -15.7 -16.7 -16.9 -17.4 0.98", "Ga 48 (5 O) 3.08 23.1 20.5 20.5 21.2 0.77", "Ga 25 (5 O) 3.11 15.1 13.7 13.8 14.0 0.94", "Ga 9 (5 O) 3.17 21.1 19.9 19.9 20.6 0.10", "O 107 (Ga3) 3.20 4.90 5.09 4.77 5.24 0.43", "O 151 (Ga2Zn2) 3.36 2.40 2.41 2.32 2.56 0.54", "O 146 (Ga3) 3.43 4.25 4.12 3.81 4.34 0.94", "Ga 29 (5 O) 3.46 12.0 13.2 13.2 13.4 0.39", "O 98 (Ga3) 3.52 6.63 6.11 5.64 6.34 0.13", "O 160 (Ga3) 3.53 5.14 5.22 4.97 5.34 0.83", "Ga 12 (5 O) 3.53 15.5 14.4 14.3 14.7 0.71", "O 173 (Ga2Zn) 3.64 4.65 5.07 4.70 5.25 0.58", "O 153 (Ga3) 3.74 6.68 6.88 6.54 7.03 0.26", "O 155 (Ga3, was Ga3Zn) 3.78 2.58 4.93 4.63 5.12 0.24", "Ga 36 (4 O) 3.81 16.5 12.2 12.2 12.6 0.79", "O 84 (Ga2Zn) 3.87 5.09 5.81 5.41 6.00 0.73", "O 144 (Ga3) 3.93 5.62 5.44 5.04 5.64 0.67"]}, "run_times": ["r²SCAN ground state, with core levels and field gradients, in VASP, 2 runs (174 to 175 atoms): 551 to 586 s each on 16 vCPUs (AMD EPYC, Intel Xeon).", "LAK ground state, with core levels and field gradients, in VASP (175 atoms): 1,025 s on 16 vCPUs (AMD EPYC).", "HSE06 ground state, with core levels and field gradients, in VASP (175 atoms): 3,295 s on 16 vCPUs (Intel Xeon)."]}